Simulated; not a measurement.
{"material": "MoSeTe on MoSi₂N₄", "family": "stacked monolayers of unlike semiconductors", "design": {"first": "MoSi2N4", "second": "MoSeTe"}, "what": "The band offsets of one monolayer on another. The barrier for an electron is the second sheet's conduction edge less the first's, and for a hole the first's valence edge less the second's. Where a sheet's two faces are of different elements, the one named last faces the other sheet. A polar sheet's free structure may be given either way up. No sheet's stability was tested. Structures are Cartesian, in Å.", "method": "Each free sheet is relaxed in r²SCAN+rVV10 within its structure type, after a rough relaxation in PBEsol. Its band edges against the vacuum are HSE06's, with r²SCAN's shift by spin–orbit coupling. A slightly strained common cell, relaxed in r²SCAN+rVV10, adds the dipole that joining makes. It stands for a twisted or incommensurate stack, on which the spacing and binding depend. The sheets' mixing of states and screening of each other are left out, as are excitons, and an alloy is one ordered cell. All is in VASP, without spin polarisation.", "check_against_measurements": {"summary": "No barrier for electrons was scored against a measurement in this family. Five between dichalcogenides of Mo, W or Pt were missed by 0.07 eV on average (Baranowski 2017, Li 2021, Catanzaro 2023, Zhao 2024, Zhang 2025). The one that was found for another sheet, from MoS₂ into BN, is converted from two measurements for holes that disagree (Xing 2020, Huberich 2026), and the calculation is 1.3 eV under their mean. The barrier for holes failed its check, mostly through doubtful measurements that it missed by up to 2.8 eV, as from WSe₂ into SnS₂ (Zribi 2019). It was 0.4 to 0.5 eV too small into BN from three dichalcogenides (Ulstrup 2019, Sushko 2020, Magorrian 2022), and 0.4 too large from MoSe₂ into PbI₂ (Xiao 2020). From WS₂ into GaS it is 0.97 eV, against 0.58 for stoichiometric GaS and 0.92 for a sulphur-poor film (Lu 2021). The least change below is a guess from those misses. No binding energy was checked.", "properties": {"barrier for electrons": {"bar": "unchecked", "least_change_taken_as_resolved": "0.6 eV"}}, "failed": {"barrier for holes": "an error in a change of 1.12 eV, against a bar of 0.35 and 1.07 for predicting no change, mostly through three doubtful measurements among nine"}}, "caution": "Some of these results are doubtful; see the notes after them.", "first": {"name": "MoSi2N4", "formula": "MoSi2N4", "structure_type": "seven planes, like MoSi₂N₄", "edges_against_the_facing_vacuum_eV": {"r2SCAN": {"valence": -5.444, "conduction": -3.516}, "HSE06": {"valence": -5.892, "conduction": -3.493}, "HSE06_with_spin_orbit_shift": {"valence": -5.893, "conduction": -3.497}}, "edges_in_this_cell's_zone": ["Γ", "K"], "gap_eV": 2.396, "least_direct_gap_eV": 2.538, "vacuum_rise_from_far_to_facing_side_eV": -0.0, "before_relaxing": {"symbols": ["N", "Si", "N", "Mo", "N", "Si", "N"], "cell": [[2.9484, 0.0, 0.0], [-1.4742, 2.553389, 0.0], [0.0, 0.0, 21.283563]], "positions": [[1.4742, 0.85113, 7.0], [0.0, 1.70226, 7.643982], [0.0, 1.70226, 9.463982], [0.0, 0.0, 10.641782], [0.0, 1.70226, 11.819581], [0.0, 1.70226, 13.639581], [1.4742, 0.85113, 14.283563]]}, "relaxed": {"symbols": ["N", "Si", "N", "Mo", "N", "Si", "N"], "cell": [[2.891217, 0.0, 0.0], [-1.445609, 2.503867, 0.0], [0.0, 0.0, 20.957404]], "positions": [[1.445609, 0.834622, 7.0], [0.0, 1.669245, 7.495911], [0.0, 1.669245, 9.231317], [0.0, -0.0, 10.478702], [0.0, 1.669245, 11.726088], [0.0, 1.669245, 13.461494], [1.445609, 0.834622, 13.957404]]}}, "second": {"name": "MoSeTe", "formula": "MoTeSe", "structure_type": "trigonal prisms, like MoS₂", "edges_against_the_facing_vacuum_eV": {"r2SCAN": {"valence": -4.926, "conduction": -3.547}, "HSE06": {"valence": -5.104, "conduction": -3.388}, "HSE06_with_spin_orbit_shift": {"valence": -4.988, "conduction": -3.395}}, "edges_in_this_cell's_zone": ["K", "K"], "gap_eV": 1.592, "least_direct_gap_eV": 1.592, "vacuum_rise_from_far_to_facing_side_eV": -0.82, "before_relaxing": {"symbols": ["Se", "Mo", "Te"], "cell": [[3.3536, 0.0, 0.0], [-1.6768, 2.904303, 0.0], [0.0, 0.0, 17.613473]], "positions": [[-0.0, 1.936202, 7.0], [0.0, 0.0, 8.674731], [-0.0, 1.936202, 10.613473]]}, "relaxed": {"symbols": ["Se", "Mo", "Te"], "cell": [[3.423682, 0.0, 0.0], [-1.711841, 2.964995, 0.0], [0.0, 0.0, 17.458476]], "positions": [[-0.0, 1.976664, 7.0], [-0.0, 0.0, 8.606471], [-0.0, 1.976664, 10.458476]]}}, "alignment": "type II, with electrons in MoSi₂N₄ and holes in MoSeTe, 1.36 eV apart", "barriers_from_first_into_second_eV": {"electron": 0.23, "hole": -1.033}, "stack": {"principal_strains": [[0.0128, 0.0128], [-0.0124, -0.0124]], "spacing_A": 3.626, "rigid_binding_meV_per_A2": 18.98, "rise_of_second_sheet_by_the_dipole_eV": 0.128, "before_relaxing": {"symbols": ["N", "Si", "N", "Mo", "N", "Si", "N", "N", "Si", "N", "Mo", "N", "Si", "N", "N", "Si", "N", "Mo", "N", "Si", "N", "N", "Si", "N", "Mo", "N", "Si", "N", "Se", "Mo", "Te", "Se", "Mo", "Te", "Se", "Mo", "Te"], "cell": [[5.856677, 0.0, 0.0], [-2.92834, 5.072031, 0.0], [0.0, 0.0, 27.70088]], "positions": [[1.46417, 0.845338, 7.0], [0.0, 1.690677, 7.495911], [0.0, 1.690677, 9.231317], [0.0, 0.0, 10.478702], [0.0, 1.690677, 11.726088], [0.0, 1.690677, 13.461494], [1.46417, 0.845338, 13.957404], [0.0, 3.381353, 7.0], [-1.46417, 4.226692, 7.495911], [-1.46417, 4.226692, 9.231317], [-1.46417, 2.536015, 10.478702], [-1.46417, 4.226692, 11.726088], [-1.46417, 4.226692, 13.461494], [0.0, 3.381353, 13.957404], [4.392508, 0.845338, 7.0], [2.928339, 1.690677, 7.495911], [2.928339, 1.690677, 9.231317], [2.928339, 0.0, 10.478702], [2.928339, 1.690677, 11.726088], [2.928339, 1.690677, 13.461494], [4.392508, 0.845338, 13.957404], [2.928339, 3.381353, 7.0], [1.464169, 4.226692, 7.495911], [1.464169, 4.226692, 9.231317], [1.464169, 2.536015, 10.478702], [1.464169, 4.226692, 11.726088], [1.464169, 4.226692, 13.461494], [2.928339, 3.381353, 13.957404], [2.262225, 0.169999, 20.70088], [3.238338, 1.860677, 19.094409], [2.262225, 0.169999, 17.242404], [-0.666114, 1.860676, 20.70088], [0.309999, 3.551354, 19.094409], [-0.666114, 1.860676, 17.242404], [2.262225, 3.551353, 20.70088], [0.31, 0.17, 19.094409], [2.262225, 3.551353, 17.242404]]}, "relaxed": {"symbols": ["N", "Si", "N", "Mo", "N", "Si", "N", "N", "Si", "N", "Mo", "N", "Si", "N", "N", "Si", "N", "Mo", "N", "Si", "N", "N", "Si", "N", "Mo", "N", "Si", "N", "Se", "Mo", "Te", "Se", "Mo", "Te", "Se", "Mo", "Te"], "cell": [[5.856677, 0.0, 0.0], [-2.92834, 5.072031, 0.0], [0.0, 0.0, 28.043201]], "positions": [[1.464135, 0.845322, 7.000147], [-4.4e-05, 1.690658, 7.483031], [-0.000104, 1.690663, 9.223468], [-3.9e-05, 8.4e-05, 10.463908], [-0.000771, 1.691135, 11.704792], [-0.001149, 1.691113, 13.443487], [1.462403, 0.846728, 13.924488], [-2.6e-05, 3.381341, 7.000062], [-1.464212, 4.226685, 7.483075], [-1.464241, 4.226725, 9.223431], [4.392414, 2.536073, 10.463546], [-1.463336, 4.227017, 11.70378], [-1.463322, 4.227346, 13.441857], [0.000649, 3.382198, 13.929], [4.392484, 0.845324, 7.0], [2.928309, 1.690661, 7.483036], [2.928269, 1.690683, 9.223338], [2.928409, -6e-05, 10.463276], [2.92825, 1.690127, 11.70329], [2.928108, 1.690087, 13.440985], [4.391118, 0.84391, 13.926445], [2.928307, 3.381346, 7.000224], [1.464138, 4.226699, 7.483052], [1.464204, 4.226656, 9.223446], [1.463982, 2.535938, 10.463691], [1.464017, 4.226459, 11.704232], [1.464759, 4.226121, 13.442424], [2.930837, 3.380471, 13.921096], [2.261971, 0.170511, 21.043164], [3.238737, 1.860482, 19.421233], [2.264489, 0.167027, 17.550818], [-0.666543, 1.860236, 21.043201], [0.309653, 3.551196, 19.424293], [-0.663829, 1.862714, 17.550295], [2.262638, 3.551319, 21.043109], [0.310337, 0.170439, 19.42166], [2.258411, 3.552399, 17.552386]]}}, "notes_on_the_results": {"warnings": ["One barrier is too near zero for this method to settle the type of alignment."]}, "run_times": ["r²SCAN+rVV10 relaxation of a free sheet in VASP, on 11×11 k-points (7 atoms): 274 s on 16 vCPUs (AMD EPYC).", "r²SCAN and HSE06 bands of a free sheet in VASP, on 18×18 k-points, 2 runs (3 to 7 atoms): 312 to 652 s each on 16 vCPUs (AMD EPYC, Intel Xeon).", "r²SCAN bands of a free sheet with spin–orbit coupling in VASP, on 36×36 k-points, 2 runs (3 to 7 atoms): 416 to 865 s each on 16 vCPUs (AMD EPYC, Intel Xeon).", "r²SCAN+rVV10 relaxation of a free sheet in VASP, on 9×9 k-points (3 atoms): 276 s on 16 vCPUs (Intel Xeon).", "r²SCAN+rVV10 search for the stack's spacing in VASP, on 4×4 k-points (37 atoms): 1,276 s on 16 vCPUs (AMD EPYC).", "r²SCAN+rVV10 relaxation of the stack in VASP, on 4×4 k-points (37 atoms): 829 s on 16 vCPUs (AMD EPYC).", "r²SCAN+rVV10 energy and dipole of the stack in VASP, on 4×4 k-points (37 atoms): 395 s on 16 vCPUs (Intel Xeon).", "r²SCAN+rVV10 energy and dipole of the stack's lower sheet in VASP, on 4×4 k-points (28 atoms): 335 s on 16 vCPUs (Intel Xeon).", "r²SCAN+rVV10 energy and dipole of the stack's upper sheet in VASP, on 4×4 k-points (9 atoms): 135 s on 16 vCPUs (AMD EPYC)."]}